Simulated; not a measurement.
{"formula": "SrEuCu2Sn4", "space_group": "Amm2", "property": "magnetic ground state among collinear orders", "method": {"name": "r²SCAN", "program": "dft", "known_error": "On compounds whose moments are Eu's in our tests, it told rightly whether a magnet has a net moment or is an antiferromagnet in 40 of 65, gave a net moment to 25 of the 51 antiferromagnets, and gave moments to all 6 that have no magnetic order. Its competing phases and elements may have used any of our builds. Put on one zero, their energies agreed within 0.13 meV per atom in nine of ten, but about one magnetic run in fifty ended in another state."}, "notes": ["The moments are spins alone, and a site's is that within a sphere whose radius is about 0.4 of its atom's shortest bond.", "The values with spin–orbit coupling rest on a further run, with no atom moved and the spins started along c. All the others leave it out.", "r²SCAN puts Eu's filled 4f levels too high, which narrows the gap of a compound of divalent Eu or closes it, and its volume can be 5% too small.", "r²SCAN can choose the wrong magnetic order in a metal."], "caution": "Some of these results are doubtful; see the notes after them.", "values": {"magnetic_order": "antiferromagnetic", "kind_of_order_is_decided_in_this_method": true, "net_moment_μB_per_formula_unit": 0.0, "site_moments_μB": {"Eu": [6.88, -6.88]}, "with_spin_orbit": {"sizes_of_spin_moments_μB": {"Eu": 6.84}}, "without_it_on_the_same_k_points": {"sizes_of_spin_moments_μB": {"Eu": 6.88}}, "list_of_orders": [{"order": "the ground state's order (spins opposed in all of the Eu–Eu pairs at 4.54 Å, all at 4.56 Å and half at 9.90 Å)", "energy_meV_per_magnetic_atom": -8.9}, {"order": "spins opposed in all of the Eu–Eu pairs at 4.54 Å, none at 4.56 Å and all at 9.90 Å", "energy_meV_per_magnetic_atom": -4.8}, {"order": "spins opposed in all of the Eu–Eu pairs at 4.54 Å, none at 4.56 Å and none at 9.90 Å", "energy_meV_per_magnetic_atom": -3.6}, {"order": "parallel spins", "energy_meV_per_magnetic_atom": 0}]}, "structure": {"cell": {"a": 4.526, "b": 4.559, "c": 19.323}, "sites": [["Sr", "2a", 0, 0, 0], ["Eu", "2b", 0.5, 0, 0.2161], ["Cu", "2a", 0, 0, 0.7827], ["Cu", "2b", 0.5, 0, 0.4321], ["Sn", "2a", 0, 0, 0.357], ["Sn", "2a", 0, 0, 0.652], ["Sn", "2b", 0.5, 0, 0.5653], ["Sn", "2b", 0.5, 0, 0.8562]], "relaxed_in": "r²SCAN", "starting_structure": "a calculated one from the Open Quantum Materials Database"}, "ground_state": {"method": "r²SCAN", "program": "dft", "energy_above_hull_meV_per_atom": 0}, "notes_on_the_results": {"notes": ["By their coarse meshes of k-points, the list's energies can be several meV off.", "Spins are opposed in all of the Eu–Eu pairs at 4.53 Å and in all at 4.56 Å. The spins form alternating (111) layers, 3.2 Å apart.", "This is the lowest state found from six collinear starts. The list's distances and energies, per Eu, are from rougher runs with fewer k-points, on the structure relaxed from parallel spins. With the two compared states relaxed and with the full k-points, this state lies 8.4 meV per Eu below parallel spins. The list leaves out further states, from +1.0 up.", "Spin–orbit coupling takes the ground state's density of states at the Fermi level from 0.36 to 0.44 per eV per atom."]}}